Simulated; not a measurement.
{"film": "amorphous Ga–Zn oxide (Ga:Zn = 1:2)", "defect": "an oxygen vacancy", "method": "Plane-wave PAW DFT in VASP 6.6.1, with the potentials In_d, Ga_d_GW, Zn, O and H, at 450 eV, in a periodic amorphous cell of about 72 metal atoms, made self-consistent at the one k-point (¼, ¼, ¼). Each run begins with a rough one in PBEsol, which in a charged cell gives a BRMIX warning, as it starts from neutral atoms. Every run is a single point at a structure that r²SCAN relaxed in our DFT code, in a cell that a learned potential had quenched. A defect's structure is a minimum from a search about one site. It needn't be the lowest there, nor its charge the stable one. The cell has one defect for about 100 O, and a uniform background cancels any charge. Its O are matched to the perfect film's by the least movement, which also names any vacant site, and a distance from the defect is from the nearest of that site and its H. r²SCAN and LAK are meta-GGAs, and HSE06 is a screened hybrid. A hyperfine coupling, as ESR or ENDOR sees it, is between the cell's one unpaired electron and a nucleus, with the atoms at rest, scalar relativity and no spin–orbit coupling. It has an isotropic (Fermi contact) part and a dipolar one, and its principal values include both. The core's polarisation is included for O, and left out for the metals. The nuclear g-factors are 5.586 for ¹H, −0.758 for ¹⁷O, 1.231 for ¹¹⁵In, 1.344 for ⁶⁹Ga and 0.350 for ⁶⁷Zn, from PySCF's table. An atom's spin is that within its own sphere, so the atoms' spins add up to less than one, and H's small sphere holds only about 37% of a neutral H atom's. The spread is the share of the atoms over which the spin lies, by the participation ratio of their spins' sizes. The pattern's standard deviation is that in field of all the ESR lines together, resolved splittings included, from the couplings of all the cell's In, Ga and H, taken as those isotopes, over all directions, at a g of 2 and in a much greater field. It isn't one line's width, and where one nucleus gives most of it, ESR may see separate lines. In, Ga and Zn count as bonded to O within 2.65, 2.35 and 2.5 Å, and to H within 2.45, 2.2 and 2.25, and H to O within 1.3.", "film's_making": "The film is modelled by 7 cubic, periodic and stoichiometric cells of 156 atoms, with no surface and no hydrogen of their own. A learned potential cooled each from a melt, at 30 K/ps from 1,900 to 700 K, at no pressure. Most compositions were cooled more slowly, but those like this one then tend to crystallise. 1 more of this film's cells was dropped for beginning to crystallise. r²SCAN relaxed the cells to zero pressure, though a cube keeps a shear stress of about 1 GPa, and aged them: it put a vacancy (neutral, and +2) or a proton at each O, or a hydride beside each metal atom, relaxed, undid that and relaxed again, and kept any form that was over 0.04 eV lower with no O–O or metal–metal bond. A wider search can still find lower ones. A sputtered or ALD film isn't made so, and its structure may differ.", "known_errors": "Such a form is almost never the stable one, and many sites have none. Of about 2,100, 99% lay over the mean of the two neighbouring charges in HSE06, and a neutral H atom by 1.7 to 3.2 eV. In eight small radicals in r²SCAN, each element's largest principal values were on average within 3% of those of PySCF with all electrons. In another, whose spin lies in a p orbital of O, r²SCAN's isotropic part there was 50% too large, and HSE06's 4%. At a Zn with spin in its d shell, the core's term that is left out can exceed the isotropic coupling. In six defects' cells in r²SCAN, four k-points moved the largest isotropic coupling by at most 3%, though in three the gap closed, so a larger cell, which wasn't tried, might not hold the electron so. LAK's and HSE06's values are at r²SCAN's structure, and would differ at their own. No second code has repeated a film.", "lab_check": "Against the largest principal values at ten nuclei, of interstitial Zn in ZnSe, H in CaF₂, muonium in MgO and the radicals ZnH, GaO and InO, HSE06's median miss was 5%, with eight within 30%, which passes our bars of 15% and three quarters. r²SCAN's was 5%, and LAK's 6%. But the only Ga and In among them, in GaO and InO, were 46 and 68% too small in HSE06, 30 and 44% in r²SCAN, and 10 and 12% in LAK. We found no measured coupling of a vacancy, or in a film.", "series": "Hyperfine couplings: oxygen vacancies in amorphous Ga–Zn oxide (Ga:Zn = 1:2)", "cell": {"name": "cell 4, site 104", "atoms_with_no_defect": "Ga24 Zn48 O84", "side_Å": 12.56, "film's_density_g/cm³": 5.14}, "charge": "+1", "metals_about_the_vacant_site_in_the_perfect_film": "Zn4", "atoms_within_4_Å_of_the_defect_or_described_below,_by_their_numbers_in_this_cell,_xyz_in_Å": "the vacant site: 0.00 0.00 0.00; Zn 41: 1.25 -0.39 -1.13; Zn 62: 0.91 -0.10 1.49; Zn 40: -1.95 0.35 0.95; O 118: -0.49 0.95 2.24; O 89: 0.86 1.13 -2.32; O 93: -2.11 2.04 0.23; O 124: -2.51 -1.43 1.25; O 122: 2.99 0.50 -0.87; Zn 49: 1.33 2.65 -1.16; O 78: 1.41 -2.18 -1.85; Zn 37: -0.86 2.81 1.58; O 87: 2.46 0.96 2.16; O 101: 1.57 -1.58 2.59; O 108: 0.42 -3.45 0.60; O 145: -1.73 -2.95 -1.14; Zn 34: -1.55 -3.15 0.88; O 99: 0.37 3.66 0.16; Ga 12: -0.02 -3.38 -1.65; Ga 18: 3.39 1.46 0.69; Ga 0: 1.94 -3.10 1.60; Ga 10: 4.85 0.15 -1.30; Zn 50: -0.76 1.12 4.19", "about_this_form": ["This form is a minimum in r²SCAN, but not in HSE06. Relaxing it in HSE06 in our DFT code led to another structure, with a move of 0.6 Å. All values here, HSE06's included, are at r²SCAN's structure."], "electrons": "one more than O²⁻, OH⁻, H⁻ and H₂ need", "energy_over_the_mean_of_the_two_neighbouring_charges'_forms_in_HSE06_in_dft,_which_is_positive_if_this_form_is_never_the_stable_one_eV": 0.6, "spin's_spread": {"r²SCAN": 0.053, "LAK": 0.052, "HSE06": 0.044}, "atom_with_the_most_spin_in_its_sphere": {"r²SCAN": "Zn 62", "LAK": "Zn 62", "HSE06": "Zn 62"}, "nuclei,_which_are_any_H_and_the_atoms_with_the_most_spin_or_contact_density": [{"nucleus": "⁶⁷Zn of atom 62", "neighbours": "O at 1.90, 1.95 and 1.99 Å; nearest metal Zn at 2.67 Å", "from_the_defect_Å": 1.75, "in_the_perfect_film": "O at 1.90, 1.92, 1.93 and 2.02 Å; nearest metal Zn at 2.87 Å", "moved_from_there_Å": 0.23, "spin_in_s,_p_and_d": {"r²SCAN": "0.064 0.070 0.006", "LAK": "0.067 0.073 0.003", "HSE06": "0.070 0.073 0.005"}, "isotropic_coupling_MHz": {"r²SCAN": 289, "LAK": 290, "HSE06": 304}, "principal_values_MHz": {"r²SCAN": [274, 278, 313], "LAK": [276, 279, 316], "HSE06": [290, 293, 329]}}, {"nucleus": "⁶⁷Zn of atom 41", "neighbours": "O at 1.94, 1.96 and 1.97 Å; nearest metal Zn at 2.67 Å", "from_the_defect_Å": 1.73, "in_the_perfect_film": "O at 1.89, 1.92, 2.02 and 2.03 Å; nearest metal Zn at 2.74 Å", "moved_from_there_Å": 0.29, "spin_in_s,_p_and_d": {"r²SCAN": "0.054 0.060 0.011", "LAK": "0.056 0.062 0.009", "HSE06": "0.059 0.062 0.010"}, "isotropic_coupling_MHz": {"r²SCAN": 242, "LAK": 238, "HSE06": 257}, "principal_values_MHz": {"r²SCAN": [229, 233, 265], "LAK": [224, 228, 262], "HSE06": [243, 247, 280]}}, {"nucleus": "¹⁷O of atom 118", "neighbours_(and_how_many_O_each_metal_has)": "Zn at 1.90 Å (3 O), Zn at 1.97 Å (4 O), Zn at 2.01 Å (4 O), Zn at 2.04 Å (3 O)", "from_the_defect_Å": 2.48, "in_the_perfect_film": "Zn at 1.93 Å (4 O), Zn at 1.95 Å (4 O), Zn at 1.95 Å (4 O), Zn at 2.07 Å (4 O)", "moved_from_there_Å": 0.67, "spin_in_s,_p_and_d": {"r²SCAN": "0.004 0.052 0.000", "LAK": "0.004 0.054 0.000", "HSE06": "0.005 0.048 0.000"}, "isotropic_coupling_MHz": {"r²SCAN": -37.4, "LAK": -38.7, "HSE06": -38.0}, "principal_values_MHz": {"r²SCAN": [-27.2, -27.3, -57.8], "LAK": [-28.8, -29.1, -58.1], "HSE06": [-28.1, -28.5, -57.4]}}, {"nucleus": "¹⁷O of atom 122", "neighbours_(and_how_many_O_each_metal_has)": "Ga at 1.88 Å (4 O), Ga at 1.93 Å (5 O), Zn at 1.97 Å (3 O)", "from_the_defect_Å": 3.16, "in_the_perfect_film": "Ga at 1.90 Å (4 O), Ga at 2.00 Å (5 O), Zn at 2.03 Å (4 O), Zn at 2.09 Å (4 O)", "moved_from_there_Å": 0.11, "spin_in_s,_p_and_d": {"r²SCAN": "0.005 0.038 0.000", "LAK": "0.005 0.038 0.000", "HSE06": "0.005 0.035 0.000"}, "isotropic_coupling_MHz": {"r²SCAN": -41.7, "LAK": -43.3, "HSE06": -43.5}, "principal_values_MHz": {"r²SCAN": [-34.2, -34.4, -56.7], "LAK": [-36.3, -36.3, -57.3], "HSE06": [-35.9, -36.4, -58.2]}}, {"nucleus": "⁶⁷Zn of atom 50", "neighbours": "O at 1.92, 1.97, 1.99 and 2.14 Å; nearest metal Ga at 3.00 Å", "from_the_defect_Å": 4.4, "in_the_perfect_film": "O at 1.93, 1.95, 1.98 and 2.13 Å; nearest metal Zn at 2.95 Å", "moved_from_there_Å": 0.21, "spin_in_s,_p_and_d": {"r²SCAN": "0.002 0.003 0.003", "LAK": "0.002 0.003 0.002", "HSE06": "0.002 0.003 0.002"}, "isotropic_coupling_MHz": {"r²SCAN": 11.1, "LAK": 10.3, "HSE06": 9.7}, "principal_values_MHz": {"r²SCAN": [10.1, 10.3, 12.8], "LAK": [9.3, 9.5, 12.0], "HSE06": [8.9, 9.0, 11.1]}}, {"nucleus": "⁶⁹Ga of atom 10", "neighbours": "O at 1.87, 1.93, 1.97, 2.00 and 2.02 Å; nearest metal Ga at 2.80 Å", "from_the_defect_Å": 5.02, "in_the_perfect_film": "O at 1.86, 1.93, 1.96, 2.00 and 2.03 Å; nearest metal Ga at 2.79 Å", "moved_from_there_Å": 0.07, "spin_in_s,_p_and_d": {"r²SCAN": "0.002 0.002 0.001", "LAK": "0.002 0.002 0.001", "HSE06": "0.002 0.002 0.001"}, "isotropic_coupling_MHz": {"r²SCAN": 47.6, "LAK": 43.6, "HSE06": 43.0}, "principal_values_MHz": {"r²SCAN": [45.2, 45.6, 51.9], "LAK": [41.1, 41.5, 48.1], "HSE06": [40.7, 41.0, 47.3]}}], "ESR_pattern's_standard_deviation_mT": {"whole": {"r²SCAN": 2.1, "LAK": 2.0, "HSE06": 1.9}, "without_the_nucleus_that_adds_most": {"r²SCAN": 0.9, "LAK": 1.0, "HSE06": 0.9}}, "run_times": ["r²SCAN single point with spin, and hyperfine couplings, in VASP (155 atoms): 1,425 s on 16 vCPUs (AMD EPYC).", "LAK single point with spin, and hyperfine couplings, in VASP (155 atoms): 1,840 s on 16 vCPUs (Intel Xeon).", "HSE06 single point with spin, and hyperfine couplings, in VASP (155 atoms): 3,227 s on 32 vCPUs (Intel Xeon)."]}